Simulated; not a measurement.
{"formula": "BaTe5", "space_group": "Cmmm", "property": "orbital make-up of the electronic states", "method": {"name": "r²SCAN+rVV10, with Löwdin's projections of the states", "program": "our DFT code", "known_error": "In our tests on 61 crystals, our DFT code and VASP agreed within 0.05 eV on a centre and 1 point on a share nine times in ten, but another choice of orbitals often changes a share by 10 to 60% of itself, and typically moves a centre by 0.1 eV, or by 0.3 for an early metal's d and 0.7 for a metal's p."}, "notes": ["Our DFT code projects the states on free atoms' orbitals, made orthogonal by Löwdin's method, and our own script averages over energy, so counts and shares are approximate.", "A shell's centre is the mean energy of the middle 80% of its filled states, over all its element's atoms, and its marks are the means around their 10% and 90% points. Its count includes its share of the bonds, so a formally empty shell has one too.", "Energies are from the Fermi level, and states are counted down to −17 eV. A shell may have gaps between its marks, so its centre is a mean and needn't be a level. Weight in a distant band can pull a mark far out, and the centre too.", "Densities of states are of both spins, and are converged to about 5%, except beside narrow peaks and in dips. Those at the Fermi level are averaged over about 0.1 eV, so beside a steep edge they take in its tail.", "The rest of the states lies in shells that aren't named, such as most elements' outer s, or in no orbital, as between the atoms. Most metals' empty p shells aren't projected on, so their neighbours' counts and shares take in part of that weight.", "The empty d shell of Ba is projected on for the shares, and not for the counts.", "The d shell of Ba is wide enough to take in part of the neighbours' states, so its weight at the Fermi level can be too high.", "These states are calculated without spin–orbit coupling, which would split Ba 5p and Te 5p."], "values": {"filled_shells": {"Ba 5p": {"electrons_per_atom": 6.0, "centre_eV": -14.08, "lower_mark_eV": -14.3, "upper_mark_eV": -13.5}, "Te 5s": {"electrons_per_atom": 1.9, "centre_eV": -11.42, "lower_mark_eV": -13.3, "upper_mark_eV": -7.4}, "Te 5p": {"electrons_per_atom": 4.3, "centre_eV": -3.1, "lower_mark_eV": -6.4, "upper_mark_eV": -1.0}}, "states_at_the_fermi_level_per_eV_per_atom": 0.48, "mean_states_per_eV_per_atom_in_ranges_from_the_fermi_level": {"−1.5 to 0 eV": 0.5, "−0.3 to 0 eV": 0.4, "0 to 0.3 eV": 0.41, "0 to 1.5 eV": 0.44}, "shares_at_the_fermi_level_percent": {"Te 5p": 85, "Ba 5d": 5, "Te 5s": 5, "the rest": 4}, "states_at_the_fermi_level_per_eV_per_atom_of_its_element": {"Ba 5d": 0.15, "Te 5s": 0.027, "Te 5p": 0.49}}, "structure": {"cell": {"a": 5.861, "b": 14.086, "c": 4.849}, "sites": [["Ba", "2a", 0, 0, 0], ["Te", "2c", 0.5, 0, 0.5], ["Te", "4i", 0, 0.3553, 0], ["Te", "4j", 0, 0.2228, 0.5]], "relaxed_in": "r²SCAN+rVV10", "starting_structure": "a calculated one from the Alexandria database"}, "ground_state": {"method": "r²SCAN+rVV10", "program": "our DFT code", "energy_above_hull_meV_per_atom": 112, "magnetic_order": "none"}, "notes_on_the_results": {"notes": ["Within 1.5 eV of the Fermi level the density of states, per eV and atom and averaged over about 0.1 eV, is highest (0.94) at the lower end of that range. Within 1.5 eV of the Fermi level it is lowest (0.25) at −0.35 eV."]}, "run_times": {"this_property": ["Our DFT code, r²SCAN+rVV10 single point with density of states, 2 runs (6 atoms, 392 k-points, 2,016-point k-mesh for the density of states): 46 s each on 16 vCPUs (Intel Xeon).", "Of these, the runs added for the analysis of the shells (methods run: r²SCAN+rVV10) used 12 vCPU-minutes.", "Of these, the runs added for the analysis of the Fermi level (methods run: r²SCAN+rVV10) used 12 vCPU-minutes.", "A calculation may also rest on runs that weren't added for it."]}}